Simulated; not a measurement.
{"formula": "C5H6ClCrNO3", "space_group": "Cc", "property": "spin–orbit splittings at the band edges", "method": {"name": "r²SCAN with spin–orbit coupling", "program": "dft", "known_error": "In our tests on 11 semiconductors with no atom heavier than tellurium, r²SCAN's split-off energies were typically 5% under the measured ones (in Carrier and Wei, arXiv:cond-mat/0403409), while its gaps are usually too narrow, and its spin splittings have had only one test against measurement (Sakano et al., arXiv:1205.3005)."}, "notes": ["The bands, and so the gap, were made self-consistent with spin–orbit coupling, with no atom moved.", "Coordinates of k are in the reciprocal axes of the conventional cell.", "The remaining notes are on the crystal's structure and ground state.", "In a crystal of molecules, the gap in r²SCAN+rVV10 was typically 35 to 45% narrower than by G₀W₀ in our tests."], "structure": {"cell": {"a": 7.136, "b": 8.403, "c": 12.977, "beta": 95.41}, "sites": [["N", "4a", 0.0031, 0.0949, -0.0003], ["H", "4a", 0.0582, 0.1647, 0.9442], ["H", "4a", 0.0669, 0.1126, 0.4245], ["H", "4a", 0.2915, 0.3557, 0.7155], ["H", "4a", 0.2942, 0.3468, 0.2055], ["H", "4a", 0.4322, 0.2014, 0.5756], ["H", "4a", 0.4314, 0.2155, 0.0562], ["Cr", "4a", 0.0184, 0.4871, 0.8641], ["C", "4a", 0.0048, 0.0638, 0.4905], ["C", "4a", 0.3504, 0.4172, 0.6526], ["C", "4a", 0.3522, 0.4175, 0.1462], ["C", "4a", 0.428, 0.3299, 0.5774], ["C", "4a", 0.4298, 0.3436, 0.0643], ["O", "4a", 0.132, 0.3211, 0.8652], ["O", "4a", 0.1586, 0.3655, 0.3611], ["O", "4a", 0.4011, -0.0015, 0.9626], ["Cl", "4a", 0.3234, 0.0057, 0.2257]], "relaxed_in": "r²SCAN+rVV10", "starting_structure": "a measured one from the Crystallography Open Database"}, "values": {"r²SCAN_gap_without_the_coupling_eV": 3.28, "r²SCAN_gap_with_the_coupling_eV": 3.28, "valence_top_at": "near k = (0.01, 0.29, −0.01)", "conduction_bottom_at": "near k = (0.01, 0.96, −0.01)", "valence_spin_splitting_meV": 1, "conduction_spin_splitting_meV": 1, "conduction_spin_splitting_coefficient_α_eV_Å": "under 0.05"}, "ground_state": {"method": "r²SCAN+rVV10", "program": "dft", "energy_above_hull_meV_per_atom": 337, "magnetic_order": "none"}, "notes_on_the_results": {"notes": ["Without the coupling, neither edge is a threefold level that lies clear of the other bands, so no split-off energy is given.", "Spins at the valence edge: the band's two branches lie within 1 meV of each other. The edge is a valley away from the k-points at which time reversal makes them meet, so it has no linear coefficient.", "Spins at the conduction edge: the band's two branches lie 1.0 meV apart. The edge lies 0.034 Å⁻¹ from the zone-boundary point k = (0, 1, 0), where time reversal makes them meet, and under 1 meV lower than the band there. Near that point they have no splitting that is linear in k, or one with a coefficient under 0.05 eV Å. The fit gives about 0.016, which is too small to be resolved here."]}, "run_times": {"this_property": ["r²SCAN single point (34 atoms, 32 k-points): 15 s on 4 vCPUs (AMD EPYC).", "r²SCAN single point (34 atoms, 96 k-points): 14 s on 16 vCPUs (AMD EPYC).", "r²SCAN single point with band energies, 2 runs (34 atoms, 32 k-points): 11 s (bands at 25 k-points) and 18 s (bands at 79 k-points) on 16 vCPUs (AMD EPYC).", "r²SCAN+SOC single point with band energies (34 atoms, 32 k-points, with a search for the band edges over many further k-points): 80 s on 16 vCPUs (AMD EPYC).", "Together these used 34 vCPU-minutes."]}}